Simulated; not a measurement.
{"formula": "La2Cu4ZnSi3", "space_group": "P-4m2", "property": "orbital make-up of the electronic states", "method": {"name": "r²SCAN, with Löwdin's projections of the states", "program": "our DFT code", "known_error": "In our tests on 61 crystals, our DFT code and VASP agreed within 0.05 eV on a centre and 1 point on a share nine times in ten, but another choice of orbitals often changes a share by 10 to 60% of itself, and typically moves a centre by 0.1 eV, or by 0.3 for an early metal's d and 0.7 for a metal's p."}, "notes": ["Our DFT code projects the states on free atoms' orbitals, made orthogonal by Löwdin's method, and our own script averages over energy, so counts and shares are approximate.", "A shell's centre is the mean energy of the middle 80% of its filled states, over all its element's atoms, and its marks are the means around their 10% and 90% points. Its count includes its share of the bonds, so a formally empty shell has one too.", "In our tests against measurement (in arXiv:1505.05245 and arXiv:2007.11150), r²SCAN put the d states of Zn and Cd 1.6 to 3.2 eV too high.", "Energies are from the Fermi level, and states are counted down to −12 eV, or −17 for La 5d, Zn 3d and Si 3p. A shell may have gaps between its marks, so its centre is a mean and needn't be a level. Weight in a distant band can pull a mark far out, and the centre too.", "Densities of states are of both spins, and are converged to about 5%, except beside narrow peaks and in dips. Those at the Fermi level are averaged over about 0.1 eV, so beside a steep edge they take in its tail.", "The rest of the states lies in shells that aren't named, such as most elements' outer s, or in no orbital, as between the atoms. Most metals' empty p shells aren't projected on, so their neighbours' counts and shares take in part of that weight.", "The d shell of La is wide enough to take in part of the neighbours' states, so its weight in the filled states and at the Fermi level can be too high.", "The f shell of La is empty in the free atom, so its count is mixed in from other states, and its weight in the filled states and at the Fermi level depends much on the projection."], "structure": {"cell": {"a": 4.168, "c": 9.927}, "sites": [["La", "2g", 0, 0.5, 0.2433], ["Cu", "1a", 0, 0, 0], ["Cu", "1b", 0.5, 0.5, 0], ["Cu", "2g", 0, 0.5, 0.6298], ["Zn", "1c", 0.5, 0.5, 0.5], ["Si", "1d", 0, 0, 0.5], ["Si", "2g", 0, 0.5, 0.872]], "relaxed_in": "r²SCAN", "starting_structure": "a calculated one from the Alexandria database"}, "values": {"filled_shells": {"La 5d": {"electrons_per_atom": 2.5, "centre_eV": -2.58, "lower_mark_eV": -7.5, "upper_mark_eV": -0.3}, "La 4f": {"electrons_per_atom": 0.2, "centre_eV": -1.97, "lower_mark_eV": -5.2, "upper_mark_eV": -0.2}, "Cu 3d": {"electrons_per_atom": 9.7, "centre_eV": -3.49, "lower_mark_eV": -4.3, "upper_mark_eV": -2.5}, "Zn 3d": {"electrons_per_atom": 10.0, "centre_eV": -7.41, "lower_mark_eV": -7.5, "upper_mark_eV": -7.1}, "Si 3p": {"electrons_per_atom": 3.3, "centre_eV": -2.88, "lower_mark_eV": -6.0, "upper_mark_eV": -0.7}}, "states_at_the_fermi_level_per_eV_per_atom": 0.39, "mean_states_per_eV_per_atom_in_ranges_from_the_fermi_level": {"−1.5 to 0 eV": 0.53, "−0.3 to 0 eV": 0.51, "0 to 0.3 eV": 0.36, "0 to 1.5 eV": 0.27}, "shares_at_the_fermi_level_percent": {"La 5d": 35, "Si 3p": 27, "Cu 3d": 12, "La 4f": 4, "the rest": 21}, "states_at_the_fermi_level_per_eV_per_atom_of_its_element": {"La 5d": 0.69, "La 4f": 0.079, "Cu 3d": 0.12, "Zn 3d": 0.01, "Si 3p": 0.35}}, "ground_state": {"method": "r²SCAN", "program": "our DFT code", "energy_above_hull_meV_per_atom": 16, "magnetic_order": "none"}, "notes_on_the_results": {"notes": ["Within 1.5 eV of the Fermi level the density of states, per eV and atom and averaged over about 0.1 eV, is highest (0.73) at −1.05 eV. Within 1.5 eV of the Fermi level it is lowest (0.15) at +1.45 eV."]}, "run_times": {"this_property": ["Our DFT code, r²SCAN single point with density of states (10 atoms, 324 k-points, 1,792-point k-mesh for the density of states): 32 s on 16 vCPUs (AMD EPYC)."]}}